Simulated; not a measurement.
{"formula": "Ba2LaTeO6", "space_group": "I4/m", "property": "Bader charges", "method": {"name": "r²SCAN, with Bader's analysis of the density", "program": "our DFT code", "known_error": "In our tests on over 100 crystals, our DFT code's and VASP's mean charges of an element differed by 0.01 e in the median, and by about 0.3 e at most, in perchlorates, where our DFT code's match a calculation with all the electrons."}, "notes": ["A Bader charge is not an oxidation state: in a salt it's usually smaller, and in an alloy it also counts how the atoms share the space.", "Our own script averages the atoms' charges, and gives any maximum of the density on a bond between two like atoms of a non-metal or metalloid to those atoms.", "Electrons between the atoms, as in an electride, count as an atom's unless the density has a maximum there.", "The values leave out spin–orbit coupling.", "The remaining notes are on the crystal's structure and ground state.", "Without a U, r²SCAN can turn an insulating oxide or halide with moments into a metal.", "r²SCAN can give a metal moments that are too large, or that the real one lacks, and can choose the wrong order."], "caution": "The crystal's structure or ground state is in some doubt; see the notes after the results.", "values": {"mean_charges_e": {"Ba": 1.59, "La": 2.07, "Te": 2.74, "O": -1.33}, "mean_basin_volumes_Å3": {"Ba": 24.3, "La": 17.7, "Te": 11.2, "O": 14.9}}, "structure": {"cell": {"a": 6.147, "c": 8.845}, "sites": [["Ba", "4d", 0, 0.5, 0.25], ["La", "2a", 0, 0, 0], ["Te", "2b", 0, 0, 0.5], ["O", "4e", 0, 0, 0.266], ["O", "8h", 0.2156, 0.3206, 0]], "relaxed_in": "r²SCAN", "starting_structure": "a calculated one from the Open Quantum Materials Database"}, "ground_state": {"method": "r²SCAN", "program": "our DFT code", "energy_above_hull_meV_per_atom": 139, "magnetic_order": "ferromagnetic", "kind_of_order_is_decided_in_this_method": false}, "notes_on_the_results": {"notes": ["The remaining notes are on the crystal's structure and ground state.", "The magnetic order is undecided, since no order with opposed spins was tried.", "By the formula's charges, its Te has a partly filled s shell, so in the real crystal those ions may split into two valences, and have no moments. In our tests the lowest forms of BaBiO₃, SrBiO₃ and BiO₂ had two Bi sites and no moments."]}, "run_times": {"this_property": ["Our DFT code, r²SCAN single point with Bader charges (10 atoms, 8×8×8 k-mesh, spin-polarised): 29 s on 16 vCPUs (Intel Xeon)."]}}